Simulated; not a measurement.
{"formula": "Tl2TiO3", "space_group": "Pnma", "property": "spin–orbit splittings at the band edges", "method": {"name": "r²SCAN with spin–orbit coupling", "program": "dft", "known_error": "In our tests on 11 semiconductors with no atom heavier than tellurium, r²SCAN's split-off energies were typically 5% under the measured ones (in Carrier and Wei, arXiv:cond-mat/0403409), while its gaps are usually too narrow, and its spin splittings have had only one test against measurement (Sakano et al., arXiv:1205.3005)."}, "notes": ["The bands, and so the gap, were made self-consistent with spin–orbit coupling, with no atom moved.", "The crystal has an inversion, which with time reversal keeps every level twofold, so no band's spins are split.", "Coordinates of k are in the reciprocal axes of the conventional cell.", "The remaining notes are on the crystal's structure and ground state.", "The gap in r²SCAN is typically 20 to 30% too narrow, by our tests.", "With spin–orbit coupling a gap in r²SCAN is usually too narrow, so it needn't be nearer the real one than the gap without."], "values": {"r²SCAN_gap_without_the_coupling_eV": 2.36, "r²SCAN_gap_with_the_coupling_eV": 2.26, "valence_top_at": "near k = (0, 0.17, 0.17)", "conduction_bottom_at": "Γ", "valence_spin_splitting_meV": 0, "valence_spin_splitting_coefficient_α_eV_Å": 0, "conduction_spin_splitting_meV": 0, "conduction_spin_splitting_coefficient_α_eV_Å": 0}, "structure": {"cell": {"a": 12.559, "b": 3.793, "c": 9.744}, "sites": [["Tl", "4c", 0.1019, 0.25, 0.1393], ["Tl", "4c", 0.1538, 0.25, 0.7628], ["Ti", "4c", 0.4037, 0.25, 0.9645], ["O", "4c", 0.0546, 0.25, 0.4617], ["O", "4c", 0.3036, 0.25, 0.0937], ["O", "4c", 0.3448, 0.25, 0.7938]], "relaxed_in": "r²SCAN", "starting_structure": "a calculated one from the Materials Project"}, "ground_state": {"method": "r²SCAN", "program": "dft", "energy_above_hull_meV_per_atom": 0, "magnetic_order": "none"}, "notes_on_the_results": {"notes": ["Without the coupling, neither edge is a threefold level that lies clear of the other bands, so no split-off energy is given."]}, "run_times": {"this_property": ["r²SCAN+SOC single point with band energies (24 atoms, 20 k-points, with a search for the band edges over many further k-points): 30 s on 16 vCPUs (AMD EPYC)."]}}